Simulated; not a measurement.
{"reaction": "[Ni(OH)₂(H₂O)₄]⁺ + e⁻ ⇌ [Ni(OH)₂(H₂O)₄]", "what": "Reduction of Ni(III) with only water's ligands, at a net charge of +1, to Ni(II), with no proton", "about": "An equilibrium in water at 25 °C and infinite dilution, of the sort that decides what wet etches, cleans and polishes dissolve and keep in solution. A complex here has one central atom, and is given in its lowest form found, with whatever number of bound waters that has. Ions and ligands are crossed to fill series, so many of these species would really precipitate, polymerise or react further, or form too slowly to be seen, and none of that is considered.", "series": ["Reduction of M(III) with only water's ligands, at a net charge of +1, to M(II), with no proton", "Reduction of Ni(III) with only water's ligands, at a net charge of q, to Ni(II), with no proton"], "method": {"solvent": "There are two models of the water, both inside a continuum. The fuller one gives each solute 12 explicit outer waters, beyond any that are bound to its centre. The other has no outer waters. The continuum has no hydrogen bonds, and hydrates small or highly charged ions too weakly, so without outer waters a reaction that neutralises charge is often too favourable by many powers of ten.", "structures": "The learned potential OrbMol-v2, with a cheap continuum and corrections from DFT, searched the number of bound waters, the donors, the protons' places, the shape and the conformation. The lowest forms were then relaxed in B3LYP-D4 by PySCF, in C-PCM water with SMD's radii, with def2-SVP on H to F, def2-TZVP on heavier atoms (less the main groups' f functions), and diffuse functions on N, chalcogens and halogens. They were ranked by their free energy in ωB97M-V, the main method, less 8 kJ/mol for each bound water, which is our estimate of its gain from outer waters. The lowest was given outer waters, as were any close second and any likely form with one or two more bound waters, which may last only among outer ones. The lowest of those was then taken, by that method and the potential's vibrations, or by DFT's own where those were in doubt. It's used in every method. The model with no outer waters uses the form from which that cluster was begun, which needn't be its own lowest. Except under its clusters, a species is described below as it is with no outer waters.", "outer_waters": "The learned potential searched about 250 arrangements of the outer waters on that form, and B3LYP-D4 relaxed the whole of the likeliest cluster in which the solute keeps its protons and ligands. Its vibrations are from one-sided differences of DFT's forces, less the potential's estimate of their anharmonic error. A solute X has the chemical potential of X(H₂O)₁₂, less that of (H₂O)₁₂ at a twelfth of the liquid's concentration. One minimum so stands for the liquid's many arrangements. Bound waters may come off as it relaxes, which leaves more than 12 outer ones, and those further ones are subtracted at water's own chemical potential. The solute's conformation isn't searched again among the waters, so it may keep an inner hydrogen bond that they would really open. A free ligand, or an ion with only water's ligands, usually has the mean of two or three independent searches. Any CCSD(T) value with outer waters is ωB97M-V's, plus what CCSD(T) changes in the reaction without them, in which each proton is for this counted as H₃O⁺ less H₂O. There is none if a species has another form among the waters.", "free_energies": "All methods share the terms for nuclear motion: a rigid rotor with B3LYP-D4's unscaled harmonic vibrations, from differences of its forces, with Grimme's free-rotor entropy for modes under about 100 cm⁻¹. Small imaginary wavenumbers, which waters' nearly free turns often give, count as real. The terms include the spin's multiplicity and the symmetry number, which for a complex and its clusters is that of its donors on the nearest ideal polyhedron, halved if it's chiral and its ligand isn't. A linear complex has the whole molecule's, if that is larger. Other forms, conformers and orbital degeneracy aren't counted. Solutes are at 1 mol/L, and water is the pure liquid.", "energies": "Final energies are single points by PySCF, in the def2-TZVPD basis with density fitting, in SMD's continuum of water at 25 °C, with SMD18's radii for Br and I and at least 2 Å for each metal. Elements past Kr have def2's scalar-relativistic core potentials, and there is no other relativity, no spin–orbit coupling and no counterpoise correction. The second continuum is C-PCM, with 1.2 times the van der Waals radii (1.32 Å for H, and at least 2.4 Å for metals) and no surface tensions. The values in a vacuum are on the same structures. There most ions with two or more negative charges don't bind their last electrons, which only the basis holds in. Open shells are unrestricted. Several fillings of the centre's open shell were tried where its levels lie close. ", "water": "With outer waters, a water molecule's chemical potential is the step from (H₂O)₁₂ to (H₂O)₁₃, by the means of about 16 searches of each. Without them, it's that of one molecule in the continuum, at 55.34 mol/L.", "protons": "With outer waters, the proton's chemical potential is calculated, as the step from (H₂O)₁₂ to H⁺(H₂O)₁₂. Without them it isn't calculated: its hydration free energy is −1112.5 kJ/mol, which Tissandier and colleagues derived from measurements (as given by Kelly, Cramer and Truhlar, J. Phys. Chem. B 111, 408).", "electrons": "The electron is at the standard hydrogen electrode, with H₂ gas at 1 bar calculated in the same method.", "properties": "Charges, spins and Wiberg's bond orders are of ωB97M-V's orbitals in SMD, in intrinsic atomic orbitals that are built on the free atoms' Hartree–Fock orbitals. The frontier levels are that calculation's too, where the lowest empty one is often a diffuse state, and the dipole is about the centre of mass.", "tests": "Of 464 species that were searched again with twice the starts, 13 came out over 14 kJ/mol lower with outer waters, which is 2.5 powers of ten in a constant, and 13 as much higher. The largest fall was 25 kJ/mol. Of 925 searches of outer waters on ions that had several, 1 ended over 25 kJ/mol above their middle one, or the lower of two. Such a stray is left out, but wouldn't be noticed in a complex with a ligand, which nearly always has only one. In 189 reactions with no outer waters, ωB97M-V/def2-QZVPPD was 2.9 kJ/mol from the main method on average (4.2% of their free energies' mean size). In 189 reactions with no outer waters, ωB97M-V by Psi4 was 0.9 kJ/mol from the main method on average (1.3% of their free energies' mean size).", "runs": "The runs below include those on rival forms, whose warnings needn't apply to the forms that are used."}, "results": [{"model": "with 12 outer waters", "equation": "[Ni(OH)₂(H₂O)₄]⁺ + e⁻ ⇌ [Ni(OH)₂(H₂O)₄]", "known_error": "Against 76 potentials that were measured, or follow from measured constants, ωB97M-V's values with 12 outer waters were 0.20 V off on average (34% of their mean size), with a mean error of +0.12. The other methods' average misses were: PBE0-D3(BJ) 0.19, r²SCAN-D4 0.31, CCSD(T) 0.08 (on 12). Between like-charged cases that differ only in the ion or the ligand, the 104 changes were off by 35% of their measured mean size, and 96% of the 83 of 0.2 V or more had the right sign. Within one oxidation state, the 46 changes were off by 14% of their measured mean size, and 100% of the 35 of 0.2 V or more had the right sign. The check of ωB97M-V, whose marks were 0.3 V, 50% and 85%, was passed. For the 4 with this case's charges, the mean error was +0.19. For the 47 with only water's ligands, the mean error was +0.14, with a standard deviation of 0.27. Too few have this ion to give an error for those.", "scatter": "Independent searches of one solute's outer waters scatter by about 6 kJ/mol, which here is a standard deviation of about 0.05 in the value.", "standard potential against the hydrogen electrode, in V": {"ωB97M-V": 1.86, "PBE0-D3(BJ)": 1.89, "r²SCAN-D4": 1.2}, "agreement": "The 3 methods agree in sign, and span 0.69, or 37% of ωB97M-V's value. They share the structures and the model of the water, whose errors aren't in that spread."}, {"model": "with no outer waters", "equation": "[Ni(OH)₂(H₂O)₄]⁺ + e⁻ ⇌ [Ni(OH)₂(H₂O)₄]", "known_error": "Against 76 potentials that were measured, or follow from measured constants, ωB97M-V's values with no outer waters were 0.47 V off on average (83% of their mean size), with a mean error of +0.43. The other methods' average misses were: PBE0-D3(BJ) 0.36, r²SCAN-D4 0.27, LC-ωPBE-D3(BJ) 0.44, CCSD(T) 0.29 (on 12). Between like-charged cases that differ only in the ion or the ligand, the 104 changes were off by 29% of their measured mean size, and 99% of the 83 of 0.2 V or more had the right sign. Within one oxidation state, the 46 changes were off by 18% of their measured mean size, and 100% of the 35 of 0.2 V or more had the right sign. The check of ωB97M-V, whose marks were 0.3 V, 50% and 85%, was missed. For the 4 with this case's charges, the mean error was +0.48. For the 47 with only water's ligands, the mean error was +0.43, with a standard deviation of 0.37. Too few have this ion to give an error for those.", "standard potential against the hydrogen electrode, in V": {"ωB97M-V": 1.62, "PBE0-D3(BJ)": 1.36, "r²SCAN-D4": 0.75, "LC-ωPBE-D3(BJ)": 1.37}, "agreement": "The 4 methods agree in sign, and span 0.87, or 54% of ωB97M-V's value. They share the structures and the model of the water, whose errors aren't in that spread.", "in_another_continuum": {"ωB97M-V in C-PCM": 1.61}}], "free_energy's_parts_kJ_per_mol, with H₂ as the reductant": {"ωB97M-V energy in a vacuum": 821.2, "ωB97M-V SMD solvation": 168.1, "the protons' cited hydration": -1112.5, "B3LYP-D4 nuclear motion, with spin and symmetry": -33.6, "total with no outer waters": -156.8, "ωB97M-V change to the model with outer waters": -22.9, "total with 12 outer waters": -179.7}, "species": [{"species": "[Ni(OH)₂(H₂O)₄]⁺", "spin": "doublet", "spins_tried": ["doublet", "quartet"], "ωB97M-V_⟨S²⟩": 0.844, "coordination_number": 6, "shape": "octahedral", "opposite_each_other": ["H₂O and H₂O", "H₂O and OH", "H₂O and OH"], "bonds_to_the_centre": [{"donor": "OH", "B3LYP-D4_lengths_Å": [1.827, 1.833], "ωB97M-V_bond_orders": [0.56, 0.55]}, {"donor": "H₂O", "B3LYP-D4_lengths_Å": [1.996, 1.997, 2.143, 2.148], "ωB97M-V_bond_orders": [0.2, 0.2, 0.16, 0.16]}], "ωB97M-V_charges_e": {"Ni": 1.54, "H₂O, on average": 0.12, "OH, on average": -0.51}, "ωB97M-V_spin_on_the_centre": 1.11, "most_positive_proton": {"on": "O", "ωB97M-V_charge_e": 0.443, "B3LYP-D4_bond_length_Å": 0.973}, "ωB97M-V_levels_eV": {"highest filled": -10.582, "lowest empty": -2.03}, "ωB97M-V_dipole_D": 4.69, "ωB97M-V_SMD_solvation_energy_kJ_per_mol": -333.4, "B3LYP-D4_zero_point_energy_kJ_per_mol": 333.5, "symmetry_number": 2, "searched": {"relaxations by the learned potential": 792, "constitutions ranked by DFT": 39, "forms that DFT began to relax": 26}, "other_forms": [{"form": "[NiO(H₂O)₅]⁺", "spin": "quartet", "shape": "octahedral", "donors": {"O": 1, "H₂O": 5}, "free_energy_above_it_with_no_outer_waters_kJ_per_mol": {"ωB97M-V": -7.7, "PBE0-D3(BJ)": -1.8, "r²SCAN-D4": 48.2, "LC-ωPBE-D3(BJ)": -3.1}}, {"form": "[Ni(OH)₂(H₂O)₃]⁺", "spin": "doublet", "shape": "square pyramidal", "donors": {"H₂O": 3, "OH": 2}, "free_energy_above_it_with_no_outer_waters_kJ_per_mol": {"ωB97M-V": 16.4, "PBE0-D3(BJ)": 11.1, "r²SCAN-D4": 18.6, "LC-ωPBE-D3(BJ)": 8.9}}], "B3LYP-D4_harmonic_wavenumbers_cm⁻¹": "72i 96 127 131 137 158 165 174 180 189 206 229 240 252 267 287 327 342 389 479 502 556 563 568 589 593 615 716 718 913 976 1568 1574 1576 1582 3718 3722 3741 3745 3768 3772 3795 3795 3816 3821", "B3LYP-D4_atoms_Å": "Ni 0.000 0.000 0.000; O -1.763 -0.930 0.789; O 0.858 0.130 1.615; O 1.705 0.752 -1.067; O -0.720 1.669 0.185; O -0.858 -0.209 -1.791; O 0.796 -1.813 -0.252; H -2.299 -0.271 1.260; H -1.565 -1.616 1.449; H 0.186 0.250 2.305; H 1.895 1.663 -0.790; H 2.510 0.250 -0.858; H -0.320 2.072 0.972; H -1.813 -0.026 -1.756; H -0.494 0.427 -2.432; H 1.028 -2.192 0.614; H 0.191 -2.449 -0.671", "forms_compared_with_outer_waters": {"about": "Each is from its own search, and as DFT left it. Their free energies are by ωB97M-V and the learned potential's vibrations, and are unsure by about 10 kJ/mol. ", "forms": [{"form": "[Ni(OH)₂(H₂O)₄]⁺", "spin": "doublet", "shape": "octahedral", "donors": {"H₂O": 4, "OH": 2}, "free_energy_kJ_per_mol": 0}, {"form": "[NiO(H₂O)₅]⁺", "spin": "quartet", "shape": "octahedral", "donors": {"O": 1, "H₂O": 5}, "free_energy_kJ_per_mol": 0}]}, "its_clusters_with_outer_waters": [{"hydrogen_bonds_given_to_the_outer_waters": 9, "hydrogen_bonds_taken_from_them": 5, "ωB97M-V_charge_on_them_e": 0.27, "B3LYP-D4_bonds_to_the_centre_Å": {"OH": [1.852, 1.855], "H₂O": [1.953, 1.958, 2.151, 2.185]}, "ωB97M-V_chemical_potential_less_that_with_no_outer_waters_kJ_per_mol": -22.5}, {"hydrogen_bonds_given_to_the_outer_waters": 10, "hydrogen_bonds_taken_from_them": 6, "ωB97M-V_charge_on_them_e": 0.27, "B3LYP-D4_bonds_to_the_centre_Å": {"OH": [1.848, 1.858], "H₂O": [1.953, 1.954, 2.166, 2.193]}, "ωB97M-V_chemical_potential_less_that_with_no_outer_waters_kJ_per_mol": -20.8}], "the_first_cluster's_B3LYP-D4_atoms_Å": "Ni 0.000 0.000 0.000; O -1.431 -0.791 1.398; O 1.311 0.058 1.307; O 1.390 0.687 -1.541; O -0.538 1.748 0.313; O -1.285 -0.133 -1.472; O 0.559 -1.812 -0.469; H -1.568 -0.208 2.183; H -1.186 -1.690 1.744; H 1.097 0.742 1.981; H 1.269 1.645 -1.635; H 2.301 0.575 -1.181; H 0.008 2.148 1.011; H -2.159 -0.516 -1.160; H -1.474 0.776 -1.828; H 1.064 -2.213 0.287; H -0.236 -2.410 -0.600; O 1.861 -2.517 1.811; H 1.721 -1.538 1.873; H 2.798 -2.617 1.517; O -1.528 -3.468 -0.554; H -1.433 -3.582 0.419; H -2.321 -2.913 -0.662; O -0.791 -3.313 2.113; H -1.076 -3.688 2.980; H 0.187 -3.261 2.129; O -1.955 1.020 3.388; H -2.514 0.818 4.153; H -2.504 1.560 2.768; O -4.948 1.102 -0.322; H -4.296 1.581 0.248; H -5.772 1.092 0.187; O 4.403 -2.436 0.717; H 5.151 -2.404 1.332; H 4.252 -1.498 0.446; O -2.998 2.282 1.211; H -2.100 2.073 0.822; H -3.051 3.250 1.234; O 0.543 2.093 3.033; H 1.065 2.327 3.814; H -0.323 1.764 3.367; O -1.662 -4.396 4.496; H -1.079 -4.192 5.244; H -2.525 -4.038 4.758; O -3.456 -1.191 -0.386; H -4.108 -0.447 -0.382; H -2.940 -1.074 0.444; O 3.614 0.123 0.006; H 2.828 0.177 0.623; H 4.195 0.861 0.246; O -1.437 2.486 -2.109; H -1.050 2.503 -1.200; H -2.317 2.881 -2.019"}, {"species": "[Ni(OH)₂(H₂O)₄]", "spin": "triplet", "spins_tried": ["triplet"], "ωB97M-V_⟨S²⟩": 2.003, "coordination_number": 6, "shape": "octahedral", "opposite_each_other": ["H₂O and H₂O", "H₂O and H₂O", "OH and OH"], "bonds_to_the_centre": [{"donor": "OH", "B3LYP-D4_lengths_Å": [1.985, 2.024], "ωB97M-V_bond_orders": [0.26, 0.23]}, {"donor": "H₂O", "B3LYP-D4_lengths_Å": [2.14, 2.156, 2.16, 2.231], "ωB97M-V_bond_orders": [0.14, 0.14, 0.14, 0.12]}], "ωB97M-V_charges_e": {"Ni": 1.38, "H₂O, on average": 0.05, "OH, on average": -0.79}, "ωB97M-V_spin_on_the_centre": 1.78, "most_positive_proton": {"on": "O", "ωB97M-V_charge_e": 0.428, "B3LYP-D4_bond_length_Å": 0.971}, "ωB97M-V_levels_eV": {"highest filled": -9.117, "lowest empty": 0.593}, "ωB97M-V_dipole_D": 2.62, "ωB97M-V_SMD_solvation_energy_kJ_per_mol": -165.3, "B3LYP-D4_zero_point_energy_kJ_per_mol": 319.6, "symmetry_number": 8, "searched": {"relaxations by the learned potential": 264, "constitutions ranked by DFT": 8, "forms that DFT began to relax": 8}, "other_forms": [{"form": "[Ni(OH)₂(H₂O)₃]", "spin": "triplet", "shape": "square pyramidal", "donors": {"OH": 2, "H₂O": 3}, "free_energy_above_it_with_no_outer_waters_kJ_per_mol": {"ωB97M-V": 0.1, "PBE0-D3(BJ)": -2.6, "r²SCAN-D4": 3.5, "LC-ωPBE-D3(BJ)": -5.7}}, {"form": "[Ni(OH)₂(H₂O)₂]", "spin": "triplet", "shape": "square planar", "donors": {"OH": 2, "H₂O": 2}, "free_energy_above_it_with_no_outer_waters_kJ_per_mol": {"ωB97M-V": 10.7, "PBE0-D3(BJ)": 2.3, "r²SCAN-D4": 11.1, "LC-ωPBE-D3(BJ)": -2.6}}], "B3LYP-D4_harmonic_wavenumbers_cm⁻¹": "59 87 93 99 114 116 119 137 142 150 160 171 182 211 237 276 277 281 403 427 438 443 446 459 494 524 532 549 632 662 793 1568 1572 1574 1574 3251 3749 3753 3755 3803 3816 3816 3827 3830 3831", "B3LYP-D4_atoms_Å": "Ni 0.000 0.000 0.000; O 1.257 1.045 1.405; O 1.650 0.124 -1.496; O -1.247 -1.100 -1.379; O -0.983 1.668 -0.436; O 1.142 -1.636 0.340; O -1.425 -0.427 1.539; H 1.310 1.989 1.184; H -0.419 2.245 -0.969; H 0.674 -2.446 0.099; H -1.846 0.385 1.863; H 1.803 -0.756 -1.055; H -0.746 -1.701 -1.954; H -1.679 -0.473 -1.982; H 2.175 0.729 1.389; H 1.347 -0.082 -2.395; H -1.008 -0.823 2.322", "its_clusters_with_outer_waters": [{"hydrogen_bonds_given_to_the_outer_waters": 8, "hydrogen_bonds_taken_from_them": 6, "ωB97M-V_charge_on_them_e": -0.17, "B3LYP-D4_bonds_to_the_centre_Å": {"OH": [2.045, 2.054], "H₂O": [2.097, 2.15, 2.175, 2.187]}, "ωB97M-V_chemical_potential_less_that_with_no_outer_waters_kJ_per_mol": -51.7}, {"hydrogen_bonds_given_to_the_outer_waters": 8, "hydrogen_bonds_taken_from_them": 6, "ωB97M-V_charge_on_them_e": -0.14, "B3LYP-D4_bonds_to_the_centre_Å": {"OH": [2.045, 2.06], "H₂O": [2.119, 2.125, 2.15, 2.168]}, "ωB97M-V_chemical_potential_less_that_with_no_outer_waters_kJ_per_mol": -50.0}, {"hydrogen_bonds_given_to_the_outer_waters": 8, "hydrogen_bonds_taken_from_them": 7, "ωB97M-V_charge_on_them_e": -0.18, "B3LYP-D4_bonds_to_the_centre_Å": {"OH": [2.041, 2.056], "H₂O": [2.113, 2.155, 2.157, 2.181]}, "ωB97M-V_chemical_potential_less_that_with_no_outer_waters_kJ_per_mol": -53.2}], "the_first_cluster's_B3LYP-D4_atoms_Å": "Ni 0.000 0.000 0.000; O 1.112 1.085 1.486; O 1.547 0.575 -1.434; O -1.072 -1.120 -1.526; O -1.109 1.648 -0.487; O 1.189 -1.626 0.407; O -1.403 -0.572 1.450; H 1.115 2.070 1.351; H -0.594 2.167 -1.120; H 0.888 -2.077 1.208; H -2.351 -0.363 1.242; H 2.386 0.331 -0.978; H -0.499 -1.180 -2.323; H -1.871 -0.599 -1.779; H 2.045 0.816 1.412; H 1.481 -0.031 -2.210; H -1.376 -1.546 1.615; O -3.141 0.637 -1.642; H -3.475 1.164 -2.381; H -2.356 1.159 -1.227; O 1.410 3.317 -1.661; H 2.160 3.703 -2.137; H 1.559 2.342 -1.676; O -1.180 -3.804 -0.898; H -1.319 -2.855 -1.131; H -0.224 -3.921 -1.099; O -1.752 3.481 1.192; H -2.130 4.197 0.660; H -1.530 2.734 0.520; O -3.997 0.050 0.919; H -3.886 0.312 -0.022; H -4.055 0.896 1.424; O 3.400 -0.319 0.389; H 2.627 -0.976 0.476; H 4.209 -0.843 0.302; O -2.743 -5.513 -2.400; H -2.177 -4.883 -1.892; H -2.642 -5.242 -3.324; O 1.497 -3.355 -1.453; H 1.419 -2.681 -0.675; H 2.320 -3.846 -1.315; O 1.050 3.773 1.062; H 0.074 3.836 1.164; H 1.195 3.722 0.089; O -1.218 -3.288 1.806; H -1.986 -3.709 2.221; H -1.237 -3.580 0.861; O -3.913 2.353 2.443; H -3.142 2.816 2.024; H -4.655 2.970 2.354; O 1.041 -1.406 -3.247; H 1.187 -1.582 -4.188; H 1.325 -2.216 -2.747"}], "run_times": ["a search by a learned potential (OrbMol-v2, with a cheap continuum), with single points by B3LYP-D4 in C-PCM water in PySCF, 6 runs (3 to 17 atoms): 18 to 868 s each on 8 vCPUs (AMD EPYC, Intel Xeon).", "relaxation of the likeliest forms by B3LYP-D4 in C-PCM water, in PySCF, 7 runs (11 to 17 atoms): 87 to 848 s each on 8 vCPUs (AMD EPYC, Intel Xeon).", "a search by a learned potential (OrbMol-v2, with a cheap continuum), with single points and forces by B3LYP-D4 in C-PCM water in PySCF, 3 runs (17 atoms): 228 to 570 s each on 8 vCPUs (AMD EPYC, Intel Xeon).", "relaxation of the likeliest forms by B3LYP-D4 in C-PCM water, in PySCF (3 atoms): 17 s on 4 vCPUs (AMD EPYC).", "vibrations by B3LYP-D4 in C-PCM water, in PySCF, 3 runs (2 to 11 atoms): 5 to 315 s each on 4 vCPUs (AMD EPYC).", "def2-TZVPD single points in PySCF, in four functionals in SMD water, and in ωB97M-V also in C-PCM and a vacuum, 18 runs (2 to 17 atoms): 5 to 564 s each on 4 vCPUs (AMD EPYC, Intel Xeon).", "vibrations by B3LYP-D4 in C-PCM water, in PySCF, 5 runs (14 to 17 atoms): 209 to 344 s each on 16 vCPUs (AMD EPYC, Intel Xeon).", "a search of outer waters by a learned potential (OrbMol-v2, with a cheap continuum), 7 runs (53 atoms): 560 to 1,325 s each on 32 vCPUs (AMD EPYC, Intel Xeon).", "relaxation with outer waters by B3LYP-D4 in C-PCM water, in PySCF, 7 runs (53 atoms): 909 to 2,842 s each on 16 vCPUs (AMD EPYC, Intel Xeon).", "def2-TZVPD single points in PySCF, in three functionals in SMD water, 7 runs (53 atoms): 1,225 to 1,985 s each on 16 vCPUs (AMD EPYC, Intel Xeon).", "vibrations with outer waters by B3LYP-D4 in C-PCM water, in PySCF, 15 runs (53 atoms): 1,370 to 2,482 s each on 32 vCPUs (AMD EPYC, Intel Xeon).", "relaxation by B3LYP-D4 in C-PCM water, in PySCF (2 atoms): 17 s on 4 vCPUs (AMD EPYC)."]}